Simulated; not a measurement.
{"formula": "YbMgSn", "space_group": "P-62m", "property": "Seebeck coefficient against doping and temperature", "of": {"carriers": "holes"}, "method": {"name": "Boltzmann equation at a constant relaxation time, on HSE06's bands with spin–orbit coupling, as our own script fitted them to its levels and r²SCAN's", "program": "The DFT code and BoltzTraP2 26.3.1", "known_error": "In our tests on five undoped semimetals at 300 K, it had the wrong sign in two, and missed the measured coefficients by 8 to 79 μV/K, while it gave another, Fe₂VAl, a false gap of about 1 eV. In later tests with the DFT code on ScAs and WSi₂, whose bands overlap by over 1 eV, it had the right signs, and missed their small coefficients by up to 7 μV/K. Our only test on a doped crystal whose bands overlap by over 0.1 eV in r²SCAN was Cu₃SbSe₄, which is really a semiconductor, and there it missed measured coefficients by up to 370 μV/K."}, "notes": ["BoltzTraP2 interpolated the bands from 420 k-points that symmetry leaves distinct, and misses further points near the edges by about 2 meV.", "Each mass is that of one parabolic band with as many holes and the same conductivity or Seebeck coefficient. Those are of the holes alone, and count the undoped crystal's own among them.", "The values without an axis are for grains of all orientations side by side.", "While one sign of carrier conducts, the coefficient depends on how the relaxation time changes with energy, and not on its length. The second set of values has scattering in proportion to the density of states, which in doped crystals missed measurements by more, nearly always falling short, and sometimes had the wrong sign. Among undoped semimetals it had the measured sign in CoSi, NbP, NbAs, TaAs and ScAs, but on r²SCAN's bands not in Fe₂VAl.", "Doping only moves the Fermi level in the static crystal's bands, which is crude at 10²¹ per cm³. Phonon drag and polarons are left out, and whether the crystal can be so doped or so heated isn't calculated.", "The remaining notes are on the crystal's structure and ground state.", "r²SCAN binds trivalent Yb too weakly, by about 0.6 eV for each Yb atom beyond its usual error, and divalent YbCl₂ by 0.4, in our tests against measurement. It also puts Yb's filled 4f levels too high, which narrows the gap of a compound of divalent Yb or closes it."], "caution": "Some of these results are doubtful; see the notes after them.", "structure": {"cell": {"a": 7.587, "c": 4.664}, "sites": [["Yb", "3f", 0.4259, 0, 0], ["Mg", "3g", 0.754, 0, 0.5], ["Sn", "1a", 0, 0, 0], ["Sn", "2d", "1/3", "2/3", 0.5]], "relaxed_in": "r²SCAN", "starting_structure": "a calculated one from the Materials Project"}, "values": {"seebeck_coefficient_microvolt_per_K": null}, "ground_state": {"method": "r²SCAN", "program": "dft", "energy_above_hull_meV_per_atom": 0, "magnetic_order": "none"}, "notes_on_the_results": {"notes": ["The fit to HSE06's levels misses by more than our check allows. So the figures are only a guide, and aren't counted as this crystal's values.", "The bands are r²SCAN's, corrected by a fit to HSE06's own levels at 63 k-points. Near the edges the fit misses a point that is left out of it by about 56 meV, on average.", "The bands have an overlap of 0.10 eV, against an overlap of 0.18 eV in r²SCAN with spin–orbit coupling. A narrow gap or an overlap can change much with the method, and these results with it. HSE06 places f bands only roughly, so these results would be unreliable if the narrow f bands of Yb lay near a band edge, which this calculation doesn't tell.", "Within 0.3 eV of their top, the valence bands have maxima at Γ (one valley) and at Γ (one valley, 0.23 eV lower). Near the valence band's top the fit misses one of HSE06's own levels by 71 meV, so a valley there may be only the fit's, and the holes' masses and coefficients may be well off. Near the conduction band's bottom the fit misses one of HSE06's own levels by 31 meV.", "If the real crystal has a gap, even HSE06 may leave it too narrow or closed, since the structure was relaxed without one, which can move the bonds that set it.", "The undoped crystal's own electrons and holes change the coefficient by 10 μV/K or more up to 10¹⁹ per cm³ at 300 K, up to 10²⁰ at 600 K and up to 10²⁰ at 900 K, and the second set's often at heavier doping and lower temperature too. Those values, of which some even have their sign reversed, hang on the overlap, and on giving electrons and holes the same relaxation time.", "The undoped values hang on the overlap, and the coefficient above all on the assumption that electrons and holes have the same relaxation time.", "The highest power factor is sought among the dopings of 10¹⁷ to 10²¹ per cm³ that give the coefficient the carriers' own sign, and leave the Fermi level within 0.5 eV of the overlap. At 900 K its coefficient is under 100 μV/K in size, so the carriers' own conduction of heat would leave a poor thermoelectric.", "The remaining notes are on the crystal's structure and ground state.", "Learned potentials relaxed some other structures of this formula and put them higher, and DFT didn't calculate them, so one may still be lower.", "The ground state's bands, in r²SCAN, touch or overlap only slightly, and that functional can close a real gap.", "Spin–orbit coupling takes the ground state's density of states at the Fermi level from 0.16 to 2.01 per eV per atom. So large a change may come from a sharp peak, and is then unreliable."]}, "run_times": {"this_property": ["r²SCAN+SOC single point with band energies, 13 runs (9 atoms, 324 k-points): from 13 s (bands at 8 k-points) to 77 s (bands at 75 k-points) on 16 vCPUs, summing to 12 min.", "Gaussian-process model of a hybrid's correction to the bands, 5 runs: 3 to 6 s each on 4 vCPUs (AMD EPYC), summing to 23 s.", "HSE06+SOC single point with band energies, 8 runs (9 atoms, 36 k-points, light settings): from 4.4 min (bands at 6 k-points) to 11 min (bands at 9 k-points) on 32 vCPUs (Intel Xeon), summing to 54 min.", "BoltzTraP2, band interpolation and Boltzmann transport (9 atoms, 34 bands, 420 irreducible k-points): 26 s on 4 vCPUs (AMD EPYC).", "BoltzTraP2, band interpolation and search for valleys (9 atoms, 34 bands, 420 irreducible k-points): 13 s on 4 vCPUs (AMD EPYC).", "Together these used 32 vCPU-hours."]}}